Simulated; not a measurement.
{"formula": "Co3AlC", "space_group": "Pm-3m", "property": "orbital make-up of the electronic states", "method": {"name": "r²SCAN, with Löwdin's projections of the states", "program": "our DFT code", "known_error": "In our tests on 61 crystals, our DFT code and VASP agreed within 0.05 eV on a centre and 1 point on a share nine times in ten, but another choice of orbitals often changes a share by 10 to 60% of itself, and typically moves a centre by 0.1 eV, or by 0.3 for an early metal's d and 0.7 for a metal's p."}, "notes": ["Our DFT code projects the states on free atoms' orbitals, made orthogonal by Löwdin's method, and our own script averages over energy, so counts and shares are approximate.", "A shell's centre is the mean energy of the middle 80% of its filled states, over all its element's atoms, and its marks are the means around their 10% and 90% points. Its count includes its share of the bonds, so a formally empty shell has one too.", "Energies are from the Fermi level, and states are counted down to −12 eV, or −17 for Al 3p and C 2p. A shell may have gaps between its marks, so its centre is a mean and needn't be a level. Weight in a distant band can pull a mark far out, and the centre too.", "Densities of states are of both spins, and are converged to about 5%, except beside narrow peaks and in dips. Those at the Fermi level are averaged over about 0.1 eV, so beside a steep edge they take in its tail.", "The rest of the states lies in shells that aren't named, such as most elements' outer s, or in no orbital, as between the atoms. Most metals' empty p shells aren't projected on, so their neighbours' counts and shares take in part of that weight.", "The remaining notes are on the crystal's structure and ground state.", "r²SCAN puts the magnetic metals Cr, Fe and Co too low in energy beside many of their compounds, so one that has been made can seem unstable, most of all where that element is among its competing phases.", "r²SCAN can give a metal moments that are too large, or that the real one lacks, and can choose the wrong order."], "values": {"filled_shells": {"Co 3d": {"electrons_per_atom": 7.8, "centre_eV": -2.39, "lower_mark_eV": -5.2, "upper_mark_eV": -0.8}, "Al 3p": {"electrons_per_atom": 2.4, "centre_eV": -4.07, "lower_mark_eV": -7.9, "upper_mark_eV": -1.8}, "C 2p": {"electrons_per_atom": 3.5, "centre_eV": -6.05, "lower_mark_eV": -8.1, "upper_mark_eV": -3.0}}, "states_at_the_fermi_level_per_eV_per_atom": 0.35, "mean_states_per_eV_per_atom_in_ranges_from_the_fermi_level": {"−1.5 to 0 eV": 1.06, "−0.3 to 0 eV": 0.33, "0 to 0.3 eV": 0.41, "0 to 1.5 eV": 0.52}, "shares_at_the_fermi_level_percent": {"Co 3d": 80, "C 2p": 10, "Al 3p": 6, "the rest": 4}, "states_at_the_fermi_level_per_eV_per_atom_of_its_element": {"Co 3d": 0.47, "Al 3p": 0.11, "C 2p": 0.17}}, "structure": {"cell": {"a": 3.718}, "sites": [["Co", "3c", 0, 0.5, 0.5], ["Al", "1a", 0, 0, 0], ["C", "1b", 0.5, 0.5, 0.5]], "relaxed_in": "r²SCAN", "starting_structure": "a calculated one from the Materials Project"}, "ground_state": {"method": "r²SCAN", "program": "our DFT code", "energy_above_hull_meV_per_atom": 112, "magnetic_order": "ferromagnetic"}, "notes_on_the_results": {"notes": ["Within 1.5 eV of the Fermi level the density of states, per eV and atom and averaged over about 0.1 eV, is highest (1.81) at −0.70 eV. It stays above half of that from −2.28 to −0.53 eV. Within 1.5 eV of the Fermi level it is lowest (0.30) at +0.90 eV."]}, "run_times": {"this_property": ["Our DFT code, r²SCAN single point with density of states (5 atoms, 10×10×10 k-mesh, 18×18×18 k-mesh for the density of states, spin-polarised): 34 s on 4 vCPUs (AMD EPYC)."]}}